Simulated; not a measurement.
{"formula": "CaNiSi2", "space_group": "P6_3/mmc", "property": "optical response and colour of a metal", "method": {"name": "r²SCAN", "program": "dft", "known_error": "In our tests on 21 metals, its reflectance near 633 nm missed the measured one by 4 percentage points in the median, but by 19 to 28 in copper, TiN and AuAl₂, and in an earlier test by 38 in VN."}, "notes": ["The spectrum is that of independent particles, without local fields or spin–orbit coupling. The free electrons' damping isn't calculated, but taken as 0.1 eV. The transitions between bands are smeared by 0.1 eV, and their lifetimes, which would smooth peaks and dips, are left out.", "A reflectance is a flat surface's at normal incidence, and the colour is that of its mirror reflection in daylight. They and ε are means over polarisations. The film is free-standing and has that mean ε, and the sunlight is AM1.5G. The sphere is far smaller than the wavelength, and a value for a range is a mean over photon energy. The dip is the lowest clear local minimum from 390 to 750 nm, and its place is only rough.", "The lowest plasmon is taken as the first energy at which ε₁ rises through zero with an ε₂ under 2, or under 5 if that zero is sharp. The strongest peak of energy loss can lie far higher. Over 8 eV ε₁ often grazes zero, so the plasmon can be many eV wide, and another zero could have counted. Its energy hasn't been tested against measurement."], "structure": {"cell": {"a": 3.856, "c": 10.703}, "sites": [["Ca", "2c", "1/3", "2/3", 0.25], ["Ni", "2a", 0, 0, 0], ["Si", "4f", "1/3", "2/3", 0.5612]], "relaxed_in": "r²SCAN", "starting_structure": "a calculated one from the Alexandria database"}, "values": {"unscreened_plasma_energy_of_free_electrons_eV": 4.91, "least_unscreened_plasma_energy_over_polarisations_eV": 4.83, "polarisation_of_plasmon_and_onset": "none, as they are those of the mean ε", "lowest_plasmon_eV": 15.71, "interband_onset_eV": null, "reflectance_percent": {"450 nm": 36, "550 nm": 40, "633 nm": 44, "650 nm": 44}, "permittivity_at_633_nm": {"ε1": 0.94, "ε2": 16}, "dip_in_reflectance": {"wavelength_nm": 460, "reflectance_percent": 36}, "interband_ε2": {"0.5 eV": 15, "0.75 eV": 6.1, "1 eV": 6.7, "1.25 eV": 9.9, "1.5 eV": 13, "2 eV": 15, "3 eV": 9.6, "5 eV": 9.2}, "colour_CIELAB": {"L*": 70, "a*": 3, "b*": 5, "C*": 6}, "sunlight_absorbed_by_an_opaque_piece_percent": 49, "daylight_through_a_10_nm_film_percent": 37, "width_of_hyperbolic_range_eV": 0.0, "absorption_of_a_small_sphere_in_water_um2_per_um3": {"400 to 700 nm": 17, "700 to 1350 nm": 12}, "mean_interband_ε2_from_800_to_2500_nm": 9.1}, "ground_state": {"method": "r²SCAN", "program": "dft", "energy_above_hull_meV_per_atom": 14, "magnetic_order": "none"}, "notes_on_the_results": {"notes": ["The free electrons' plasma energy is 4.91 eV (4.8 across c and 5.1 along c). The mean ε₁ first rises through zero at 1.20 eV, but with an ε₂ of 10 that is too damped to count as a plasmon. The lowest zero that is sharp, or has little loss, is the plasmon at 15.71 eV.", "Up to 8 eV, the mean ε₂ of the transitions between bands has local peaks of 16 at 1.9 eV and 11 at 3.7 eV. It is already over 1 at 0.3 eV, the lowest energy that is looked at, so no onset is given. A clear window, in which it stays under 1 just above the plasmon, is looked for only where the plasmon lies under 5 eV.", "At 633 nm, by axis, ε is 1.1 + 22i across c and 0.69 + 3.7i along c. Depending on the polarisation, it reflects 55% across c and 23% along c, a contrast of 32 points.", "Between 0.5 and 5 eV, a small sphere of it in water absorbs with its most prominent peak at 1.55 eV, where its cross-section for each volume is 20 μm² per μm³ and ε is −3.2 + 3.5i for the polarisation that absorbs most. By 5 eV that cross-section has risen further, to 48. The sphere's plasmon needs ε₁ near −3.5 and a small ε₂.", "From 4.90 eV to 6.25 eV, ε₁ is negative for one polarisation and positive for another, and that is the widest of several such stretches. But to count as hyperbolic it has to be larger in size than ε₂ in both, and no such range is 0.05 eV wide. Within that stretch it comes nearest at 5.93 eV, where ε is −1.8 + 7.8i across c and 1.9 + 8.0i along c.", "The remaining notes are on the crystal's structure and ground state.", "The crystal lies 14 meV per atom above another structure of this formula, one built by analogy with a form of CaNiGe₂, in space group Cmcm."]}, "run_times": {"this_property": ["r²SCAN single point with independent-particle optics (8 atoms, 484 k-points, 100 bands, k·p interpolation between the k-points): 30 s on 4 vCPUs (AMD EPYC)."]}}